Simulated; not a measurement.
{"formula": "Rh2Al5", "space_group": "P6_3/mmc", "property": "Bader charges", "method": {"name": "r²SCAN, with Bader's analysis of the density", "program": "our DFT code", "known_error": "In our tests on over 100 crystals, our DFT code's and VASP's mean charges of an element differed by 0.01 e in the median, and by about 0.3 e at most, in perchlorates, where our DFT code's match a calculation with all the electrons."}, "notes": ["Sites are numbered by element in the order of the structure's list, and are given only where an element's atoms differ by 0.05 e or more.", "A Bader charge is not an oxidation state: in a salt it's usually smaller, and in an alloy it also counts how the atoms share the space.", "Our own script averages the atoms' charges, and gives any maximum of the density on a bond between two like atoms of a non-metal or metalloid to those atoms.", "Electrons between the atoms, as in an electride, count as an atom's unless the density has a maximum there."], "structure": {"cell": {"a": 7.898, "c": 7.837}, "sites": [["Rh", "2c", "1/3", "2/3", 0.25], ["Rh", "6h", 0.8702, 0.7404, 0.25], ["Al", "2a", 0, 0, 0], ["Al", "6h", 0.5282, 0.0564, 0.25], ["Al", "12k", 0.192, 0.384, 0.0596]], "relaxed_in": "r²SCAN", "starting_structure": "a calculated one from the Materials Project"}, "values": {"mean_charges_e": {"Rh": -4.24, "Al": 1.7}, "charges_of_unlike_sites_e": {"Rh1": -4.85, "Rh2": -4.04, "Al1": 1.76, "Al2": 1.7, "Al3": 1.68}, "mean_basin_volumes_Å3": {"Rh": 33.1, "Al": 7.9}}, "ground_state": {"method": "r²SCAN", "program": "our DFT code", "energy_above_hull_meV_per_atom": 0, "magnetic_order": "none"}, "run_times": {"this_property": ["Our DFT code, r²SCAN single point with Bader charges (28 atoms, 7×7×7 k-mesh): 46 s on 16 vCPUs (AMD EPYC)."]}}